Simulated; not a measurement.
{"formula": "RbLaNb2O7", "space_group": "Imma", "property": "relaxed structure and formation energy", "method": {"name": "r²SCAN", "program": "dft", "known_error": "On oxides and halides in our tests, it missed measured formation enthalpies by 0.07 eV per atom and volumes by 1% on average. Its competing phases and elements may have used any of our builds. Put on one zero, their energies agreed within 0.13 meV per atom in nine of ten, but about one magnetic run in fifty ended in another state."}, "notes": ["A learned potential took the relaxation's first steps, and DFT finished it. No distortion of lower symmetry was looked for, except any that an order of spins or orbitals brings, so the crystal may be unstable against one.", "The hull is built from a list of measured and predicted phases of these elements, in the same method. Most of those were relaxed by a learned potential and then loosely by DFT, which in a few left the potential's cell as it was.", "In our tests the cohesive energies of 22 transition metals missed by 0.4 eV per atom on average, and a compound carries its elements' errors in proportion.", "A label such as O1 counts that element's sites, in the structure's order.", "The formation energy is relative to bcc Rb, double hcp La, bcc Nb and O₂ molecules.", "Our list of phases has no other structure of this formula, so none was compared.", "The gap in r²SCAN is typically 20 to 30% too narrow, by our tests."], "structure": {"cell": {"a": 5.481, "b": 22.207, "c": 5.519}, "sites": [["Rb", "4a", 0, 0, 0], ["La", "4e", 0, 0.25, 0.013], ["Nb", "8h", 0, 0.1468, 0.5045], ["O", "4e", 0, 0.25, 0.4395], ["O", "8g", 0.25, 0.1559, 0.25], ["O", "8g", 0.25, 0.6748, 0.25], ["O", "8h", 0, 0.068, 0.5495]], "relaxed_in": "r²SCAN", "before_relaxation": {"source": "a calculated one from the Materials Project", "space_group": "Imma", "cell": {"a": 5.549, "b": 22.522, "c": 5.585}, "sites": [["Rb", "4a", 0, 0, 0], ["La", "4e", 0, 0.25, 0.0145], ["Nb", "8h", 0, 0.1472, 0.5045], ["O", "4e", 0, 0.25, 0.4324], ["O", "8g", 0.25, 0.1557, 0.25], ["O", "8g", 0.25, 0.6758, 0.25], ["O", "8h", 0, 0.068, 0.5497]]}}, "values": {"formation_energy_eV_per_atom": -3.097, "energy_above_hull_meV_per_atom": 11, "cohesive_energy_eV_per_atom": 6.5, "band_gap_eV": 2.42, "gap_is_direct": false, "least_direct_gap_eV": 2.46, "density_g_per_cm3": 5.16, "volume_Å3_per_atom": 15.27, "magnetic_order": "none", "dimensions_of_bonding": 3, "is_polar": false, "nearest_neighbours_Å": {"Nb–O": 1.77, "La–O": 2.35, "Rb–O": 2.91}, "neighbours": {"Rb": "8 O (2 at 2.91, 4 at 3.14 and 2 at 3.39 Å) [distorted RbO₈ cube; 4 more O at 3.97 Å]", "La": "11 O at 2.35 to 2.82 Å [1 more O at 3.17 Å]", "Nb": "6 O (5 at 1.77 to 2.02 and 1 at 2.32 Å) [NbO₆ octahedron, uneven bonds, angles 78 to 102°]", "O1": "2 Nb at 2.32 Å and 3 La (1 at 2.35 and 2 at 2.75 Å)", "O2 and O3": "2 Nb at 1.97 to 2.02 Å (144 to 168° apart) and 2 La at 2.60 to 2.82 Å", "O4": "1 Nb at 1.77 Å and 4 Rb (1 at 2.91, 2 at 3.14 and 1 at 3.39 Å)"}, "shortest_distances_of_other_pairs_Å": {"La–Nb": 3.55, "La–La": 3.79, "Nb–Nb": 3.85, "Rb–Rb": 3.89}, "lowest_mixture_of_other_formulas": [{"formula": "LaNbO4", "space_group": "C2/c", "share_of_atoms": 0.545, "formation_energy_eV_per_atom": -3.424, "structure_is_from": "the Materials Project"}, {"formula": "RbNbO3", "space_group": "P-1", "share_of_atoms": 0.455, "formation_energy_eV_per_atom": -2.728, "structure_is_from": "the Materials Project"}], "energy_above_that_mixture_meV_per_atom": 11}, "notes_on_the_results": {"notes": ["Through its 11 O, La shares faces with 2 La and 6 Nb, edges with 2 La and 2 Nb, and corners with 2 La. Through its 6 O, Nb shares faces with 3 La, an edge with 1 La, and corners with 5 Nb (Nb–O–Nb 144 to 168°). That count leaves out Rb.", "The relaxed crystal is itself among the listed phases, one from the Materials Project, and the Materials Project or the COD lists a sample in its space group.", "No moments survive from a start with parallel spins.", "The band gap is indirect, from a point near k = (0.26, 0.5, 0.5) to the zone-boundary point k = (0, 1, 0). The least direct gap lies at the zone-boundary point k = (0, 1, 0). Here k is in the reciprocal axes of the conventional cell."]}, "run_times": {"relaxation_and_ground_state": ["r²SCAN single point (22 atoms, 25 k-points, spin-polarised): 17 s on 4 vCPUs (AMD EPYC).", "r²SCAN single point (22 atoms, 147 k-points): 9 s on 16 vCPUs (AMD EPYC).", "r²SCAN relaxation (22 atoms, 25 k-points, 6 steps): 23 s on 4 vCPUs (AMD EPYC).", "r²SCAN single point with band energies (22 atoms, 25 k-points, bands at 54 k-points): 11 s on 16 vCPUs (AMD EPYC).", "r²SCAN single point with band energies (22 atoms, 25 k-points, bands at 18 k-points): 16 s on 4 vCPUs (AMD EPYC).", "Together these used 9.1 vCPU-minutes."]}}